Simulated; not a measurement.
{"formula": "Ra2SrTeO6", "space_group": "Fm-3m", "property": "relaxed structure and formation energy", "method": {"name": "r²SCAN", "program": "dft", "known_error": "On oxides and halides in our tests, it missed measured formation enthalpies by 0.07 eV per atom and volumes by 1% on average."}, "notes": ["A learned potential took the relaxation's first steps, and DFT finished it. No distortion of lower symmetry was looked for, except any that an order of spins or orbitals brings, so the crystal may be unstable against one.", "The values with spin–orbit coupling rest on a further run, with no atom moved. All the others leave it out.", "The hull is built from a list of measured and predicted phases of these elements, in the same method. Most of those were relaxed by a learned potential and then loosely by DFT, which in a few left the potential's cell as it was.", "The formation energy is relative to bcc Ra, fcc Sr (ferromagnetic in r²SCAN, unlike the real metal; the moments lower that metal by about 8 meV per Sr atom), trigonal Te and O₂ molecules.", "Nearly all the compounds of Ra from which the hull is built are copies of like elements' compounds, so a missing competing phase is likelier than usual.", "Radium has no stable isotope, so this crystal is radioactive.", "The gap in r²SCAN is typically 20 to 30% too narrow, by our tests."], "values": {"formation_energy_eV_per_atom": -2.512, "energy_above_hull_meV_per_atom": 0, "cohesive_energy_eV_per_atom": 4.92, "band_gap_eV": 3.98, "gap_is_direct": true, "least_direct_gap_eV": 3.98, "density_g_per_cm3": 7.71, "volume_Å3_per_atom": 16.43, "magnetic_order": "none", "formation_energy_with_spin_orbit_eV_per_atom": -2.503, "band_gap_with_spin_orbit_eV": 3.99, "least_direct_gap_with_spin_orbit_eV": 3.99, "dimensions_of_bonding": 3, "is_polar": false, "nearest_neighbours_Å": {"Te–O": 1.94, "Sr–O": 2.41, "Ra–O": 3.08}, "neighbours": {"Ra": "12 O at 3.08 Å [RaO₁₂ cuboctahedron]", "Sr": "6 O at 2.41 Å [SrO₆ octahedron]", "Te": "6 O at 1.94 Å [TeO₆ octahedron]", "O": "1 Te at 1.94 Å, 1 Sr at 2.41 Å and 4 Ra at 3.08 Å"}, "shortest_distances_of_other_pairs_Å": {"Ra–Sr": 3.76}, "lowest_mixture_of_other_formulas": [{"formula": "Ra3TeO6", "space_group": "P2_1/c", "share_of_atoms": 0.667, "formation_energy_eV_per_atom": -2.363, "structure_is_by_analogy": true}, {"formula": "Sr3TeO6", "space_group": "P-1", "share_of_atoms": 0.333, "formation_energy_eV_per_atom": -2.558, "structure_is_from": "the Materials Project"}], "energy_above_that_mixture_meV_per_atom": -84}, "structure": {"cell": {"a": 8.694}, "sites": [["Ra", "8c", 0.25, 0.25, 0.25], ["Sr", "4a", 0, 0, 0], ["Te", "4b", 0.5, 0.5, 0.5], ["O", "24e", 0.2772, 0, 0]], "relaxed_in": "r²SCAN", "before_relaxation": {"source": "a guess, made by putting other elements into another crystal's structure, with its cell estimated from like compounds, by learned potentials and a fit to DFT's volumes", "space_group": "R-3", "cell": {"a": 6.208, "c": 14.956}, "sites": [["Ra", "6c", 0, 0, 0.251], ["Sr", "3a", 0, 0, 0], ["Te", "3b", 0, 0, 0.5], ["O", "18f", 0.0359, 0.4993, 0.2423]]}}, "notes_on_the_results": {"notes": ["The crystal's relaxation began in space group R-3 with 10 atoms in the primitive cell, and ended within 0.03 Å of the higher symmetry of space group Fm-3m.", "Through its 12 O, Ra shares faces with 6 Ra, 4 Sr and 4 Te, and corners with 12 Ra. Through its 6 O, Sr shares faces with 8 Ra, and corners with 6 Te. Through its 6 O, Te shares faces with 8 Ra, and corners with 6 Sr.", "No other structure of this formula was found to lie lower.", "No moments survive from a start with parallel spins.", "The band gap is direct, at Γ."]}, "run_times": {"relaxation_and_ground_state": ["The learned potential PET-MAD, first guess at the structure, which DFT may not use (10 atoms): 10 s on 4 vCPUs (Intel Xeon).", "r²SCAN single point, 3 runs (10 atoms): from 7 s (4×4×4 k-mesh) to 18 s (6×6×6 k-mesh) on 4 vCPUs, summing to 34 s.", "r²SCAN relaxation (10 atoms, 4×4×4 k-mesh, 11 steps): 51 s on 4 vCPUs (Intel Xeon).", "r²SCAN single point with band energies, 2 runs (10 atoms, 4×4×4 k-mesh): 12 s (bands at 32 k-points) and 15 s (bands at 2 k-points) on 4 vCPUs (Intel Xeon).", "r²SCAN+SOC single point with band energies (10 atoms, 4×4×4 k-mesh, bands at 7 k-points): 35 s on 4 vCPUs (Intel Xeon).", "Together these used 10 vCPU-minutes."]}}